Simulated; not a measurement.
{"material": "amorphous Ge₂₃Ag₇Te₇₀", "family": "selector and phase-change alloys", "design": {"base": "Te", "second": "Ag", "second_percent": 7, "third": "Ge", "third_percent": 23, "fourth": null, "fourth_percent": 0}, "nominal_atomic_percent": {"Ag": 7.0, "Ge": 23.0, "Te": 70.0}, "method": "One cell of this glass, which learned potentials quenched from the melt and DFT then relaxed. One cell's values scatter about the glass's. The melts were cooled under a load, which was chosen to bring six trial glasses near their measured densities. So fast a quench leaves more disorder than a real glass has, and the composition may really crystallise or unmix. VASP then calculated the cells in r²SCAN+rVV10 at one k-point, without spin. A cell counts as relaxed if no force is over 0.15 eV/Å. A learned potential proposes how the ions follow a strain or a field, and directions in which it slides are pinned. That can leave one cell's modulus a fifth too high. The moduli are Voigt's averages, an upper bound. Neighbours are counted within 0.4 Å of the sum of their covalent radii but not across four-membered rings, and their means are over the atoms. The mean bond length averages each kind of bond's median. The formation energy is from the elements' crystals and molecules, whose runs had their own cutoff and k-meshes, with no correction. The electrons' responses are plain r²SCAN's. The spectrum is of independent electrons on a finer mesh, with the empty bands raised by HSE06's shift. Tauc's line is fitted where α is 100,000 to 400,000 per cm. The index is at 1550 nm, from that spectrum alone. The index leaves out the defects' absorption, below the Tauc gap or under 0.25 eV in r²SCAN. A nearly gapless cell's index can be a fifth from the others'.", "check_against_measurements": {"summary": "Against measurements on chalcogenide films and glasses, this method's mean error, and its root-mean-square error in a change, were: density 3% low and 4% (32 cases, and 1 with no value); Young's modulus 14% low and 20% (32 cases); index 7% high and 11% (18 cases); dielectric constant κ 4% high and 24% (8 cases, and 2 with no value); Tauc gap 22% low and 29% (27 cases). Over amorphous materials of all sorts, they were 1% high and 2% for 50 bond lengths, and 1% high and 13% for 53 coordination numbers. Between like materials the Tauc gap did no better than predicting no change. There were too few cases to judge dielectric constant κ. No formation energy or thermal conductivity was compared.", "properties": {"density": {"bar": "met", "least_change_taken_as_resolved": "10%"}, "Young's modulus": {"bar": "missed, with an error in a change of 20%, against a bar of 13% and 44% for predicting no change", "least_change_taken_as_resolved": "22%"}, "refractive index": {"bar": "missed, with an error in a change of 11%, against a bar of 3.5% and 22% for predicting no change", "least_change_taken_as_resolved": "13%"}, "mean bond length": {"bar": "missed, with an error in a change of 2.7% among films, against a bar of 2% and 22% for predicting no change", "least_change_taken_as_resolved": "4%"}, "mean coordination number": {"bar": "missed, with an error in a change of 13% (15% among films), against a bar of 10% and 69% for predicting no change", "least_change_taken_as_resolved": "17%"}}, "failed": {"Tauc gap, between like materials": "an error in a change of 29%, against a bar of 9% and 24% for predicting no change"}}, "atoms_in_the_cell": {"Ag": 8, "Ge": 23, "Te": 71}, "density_g_per_cm3": 5.826, "youngs_modulus_gpa": 27.136, "mean_coordination": 3.0, "mean_bond_length_angstrom": 2.764, "formation_energy_ev_per_atom": 0.068, "bulk_modulus_gpa": 20.756, "shear_modulus_gpa": 10.583, "failures": [], "structure_from_the_learned_potential": {"cubic_cell_side_angstrom": 14.717, "positions_angstrom": {"Ag": [[8.067, 11.992, 3.584], [2.763, 10.346, 10.167], [10.346, 3.243, 0.505], [12.679, 14.152, 1.93], [7.132, 4.689, 12.841], [11.031, 4.952, 2.79], [12.633, 11.767, 11.984], [9.084, 5.712, 5.099]], "Ge": [[8.619, 11.128, 9.972], [9.282, 4.182, 11.5], [2.247, 2.436, 13.125], [2.801, 5.614, 8.664], [1.132, 13.647, 10.52], [6.689, 0.885, 14.29], [1.563, 11.168, 13.888], [8.428, 14.328, 11.27], [7.101, 4.941, 8.546], [5.094, 8.736, 1.007], [10.064, 1.083, 3.97], [14.32, 12.46, 7.323], [1.291, 4.755, 2.168], [12.317, 7.997, 4.528], [9.213, 2.054, 8.088], [2.673, 0.164, 14.061], [5.43, 9.831, 6.837], [6.684, 1.192, 4.455], [8.02, 8.035, 8.615], [6.667, 9.416, 12.444], [9.598, 8.069, 2.349], [0.175, 3.116, 14.312], [14.139, 6.658, 7.304]], "Te": [[6.666, 6.45, 6.479], [10.604, 12.747, 10.389], [12.368, 11.349, 1.655], [0.391, 13.948, 0.285], [14.22, 3.56, 10.316], [9.11, 8.841, 11.187], [13.326, 9.538, 6.484], [6.244, 8.516, 3.4], [1.678, 5.579, 11.236], [3.79, 5.473, 1.685], [2.695, 9.061, 12.618], [6.476, 2.479, 8.313], [4.197, 3.889, 13.992], [10.599, 11.548, 4.463], [14.711, 11.345, 9.903], [8.089, 14.597, 2.668], [8.263, 10.529, 7.46], [0.996, 2.19, 1.907], [5.601, 5.698, 10.584], [7.577, 3.188, 0.492], [14.638, 10.789, 3.356], [12.676, 2.436, 13.074], [3.127, 2.657, 5.079], [11.899, 2.08, 2.465], [4.676, 14.645, 1.003], [14.255, 1.608, 5.494], [11.608, 9.047, 8.623], [13.035, 0.868, 9.457], [2.369, 2.151, 10.534], [3.419, 5.983, 5.239], [2.628, 8.166, 1.625], [0.074, 5.662, 0.055], [5.542, 8.467, 10.053], [8.271, 10.108, 1.351], [6.35, 12.082, 10.734], [8.615, 2.797, 5.304], [11.077, 14.093, 5.845], [6.392, 7.213, 14.051], [9.773, 8.678, 4.893], [10.155, 10.855, 14.113], [8.686, 14.189, 7.358], [9.646, 5.292, 9.069], [14.137, 13.676, 4.337], [0.227, 7.954, 11.48], [2.536, 11.243, 1.674], [13.946, 14.439, 12.3], [13.801, 10.29, 13.987], [11.94, 5.515, 5.472], [5.154, 11.224, 0.291], [4.102, 11.839, 8.265], [12.723, 6.694, 9.649], [1.699, 8.119, 8.401], [8.326, 5.823, 2.326], [12.071, 7.591, 1.629], [0.686, 5.827, 4.461], [11.909, 2.506, 6.764], [10.982, 8.12, 13.717], [2.013, 11.696, 6.27], [2.975, 14.585, 4.987], [8.646, 13.909, 13.923], [5.565, 11.096, 4.381], [2.717, 8.732, 5.83], [5.564, 14.248, 6.134], [0.69, 0.327, 7.918], [5.236, 3.029, 3.344], [4.502, 0.266, 10.387], [6.217, 1.873, 11.882], [10.191, 1.743, 10.841], [3.045, 12.875, 12.342], [11.253, 4.977, 13.171], [0.591, 4.182, 7.745]]}}, "structure_relaxed_by_dft": {"cubic_cell_side_angstrom": 14.895, "positions_angstrom": {"Ag": [[8.08, 11.996, 3.719], [2.51, 10.637, 10.25], [10.195, 3.988, 0.729], [12.616, 14.24, 1.915], [7.697, 4.8, 13.86], [11.542, 4.884, 3.184], [13.054, 11.639, 12.044], [9.168, 5.635, 4.766]], "Ge": [[9.069, 11.43, 10.131], [9.215, 4.301, 11.852], [2.253, 2.279, 13.169], [3.006, 5.603, 9.009], [0.703, 14.218, 10.899], [6.942, 0.976, 14.605], [1.635, 11.127, 14.0], [8.894, 14.562, 11.735], [7.008, 5.325, 8.703], [5.307, 8.551, 0.865], [9.834, 1.115, 4.103], [14.432, 12.697, 7.134], [1.126, 4.755, 2.156], [12.129, 7.927, 5.021], [8.973, 2.258, 8.324], [2.874, 14.88, 14.024], [5.448, 9.76, 6.815], [6.385, 1.188, 4.671], [7.833, 8.641, 8.874], [7.261, 9.615, 12.892], [10.384, 8.312, 1.759], [0.154, 3.018, 14.386], [14.558, 6.68, 7.342]], "Te": [[6.988, 6.576, 6.339], [10.989, 13.076, 10.751], [12.521, 11.382, 1.411], [0.667, 14.043, 0.418], [14.575, 3.472, 10.317], [9.518, 8.99, 11.04], [13.532, 9.644, 6.418], [6.691, 8.459, 3.142], [1.675, 5.666, 11.437], [3.626, 5.379, 1.499], [2.643, 9.104, 12.598], [6.311, 2.858, 8.509], [4.249, 3.807, 13.973], [10.789, 11.761, 4.286], [14.838, 11.815, 9.805], [7.878, 14.633, 2.962], [8.809, 10.852, 7.626], [0.886, 2.156, 1.891], [5.399, 6.357, 10.445], [7.547, 3.1, 1.107], [0.09, 11.008, 3.132], [12.768, 2.319, 13.289], [2.573, 2.496, 4.932], [11.762, 2.061, 2.594], [4.88, 14.634, 0.817], [13.735, 1.62, 5.21], [11.788, 9.07, 8.599], [13.544, 0.735, 9.525], [2.573, 2.101, 10.536], [4.441, 5.806, 5.425], [2.827, 8.154, 1.579], [14.797, 5.559, 14.86], [5.805, 9.702, 10.531], [8.431, 10.188, 1.24], [6.824, 12.385, 11.084], [8.348, 2.887, 5.306], [10.932, 14.675, 6.294], [6.247, 7.171, 13.73], [9.857, 9.202, 4.707], [10.314, 11.091, 14.175], [8.528, 14.566, 7.669], [9.536, 5.413, 9.358], [14.359, 13.666, 4.08], [0.119, 7.987, 11.37], [2.796, 11.244, 1.519], [13.858, 14.347, 13.155], [14.062, 10.135, 14.124], [11.636, 5.563, 6.009], [5.389, 10.99, 14.842], [3.891, 11.743, 8.04], [12.994, 6.668, 9.567], [1.913, 8.1, 8.514], [8.806, 6.226, 2.11], [12.849, 7.405, 2.554], [0.629, 5.929, 4.362], [11.621, 2.484, 7.016], [11.097, 8.314, 14.035], [1.88, 11.608, 6.109], [2.664, 14.518, 4.997], [9.211, 14.513, 14.397], [5.604, 10.895, 4.314], [3.177, 8.306, 5.946], [5.161, 14.484, 6.38], [0.557, 0.403, 7.439], [4.845, 2.904, 3.4], [4.775, 0.331, 10.867], [6.367, 2.149, 12.285], [10.129, 1.961, 10.856], [2.997, 12.787, 12.431], [11.423, 4.984, 13.338], [0.514, 4.141, 7.732]]}}, "run_times": ["melt and quench on the learned potential PET-MAD-S 1.6 (with VASP's single points, to correct its pressure), 6 runs (98 to 102 atoms): 3,540 to 3,826 s each on 4 vCPUs (Intel Xeon).", "r²SCAN+rVV10 relaxation in VASP, 6 runs (98 to 102 atoms): 677 to 3,573 s each on 16 vCPUs (AMD EPYC, Intel Xeon).", "r²SCAN response to a field in VASP, with no result, 3 runs: 66 to 141 s each on 16 vCPUs (AMD EPYC, Intel Xeon).", "r²SCAN+rVV10 elastic constants in VASP, 5 runs (98 to 102 atoms): 1,028 to 1,611 s each on 16 vCPUs (AMD EPYC, Intel Xeon).", "HSE06 levels in VASP, 4 runs (98 to 102 atoms): 235 to 371 s each on 16 vCPUs (AMD EPYC).", "r²SCAN optical spectrum in VASP, 4 runs (98 to 102 atoms): 463 to 945 s each on 16 vCPUs (AMD EPYC).", "r²SCAN response to a field in VASP (102 atoms): 4,227 s on 16 vCPUs (Intel Xeon).", "r²SCAN+rVV10 force constants in VASP (102 atoms): 825 s on 16 vCPUs (Intel Xeon)."]}